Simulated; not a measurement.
{"formula": "U2PuO6", "space_group": "Immm", "property": "band gap", "method": {"name": "HSE06, without phonons or spin–orbit coupling", "program": "dft", "known_error": "In our tests on four magnetic dioxides of actinides, HSE06 missed the measured gap by 0.3 eV on average."}, "notes": ["The least direct gap is taken within one spin.", "HSE06's band edges were sought on its k-mesh, at points where the ground state's bands lie at or near their edges, and where its own levels pointed to a narrower gap. So a place that symmetry doesn't fix is usually taken from those bands, and is only rough.", "Spin–orbit coupling, which is left out, splits a partly filled f shell, and may change this gap markedly.", "Coordinates of k are in the reciprocal axes of the conventional cell.", "The remaining notes are on the crystal's structure and ground state.", "A partly filled 5f shell has several states in r²SCAN, and a calculation can end in one that is up to 0.1 eV per atom above the lowest, with another gap and another ranking of the magnetic orders.", "The ground state's moments on uranium and plutonium are the spins alone, without the orbital moments that spin–orbit coupling brings. The real moments on uranium and plutonium, and their order, may be quite different, or they may vanish.", "An order of f orbitals can distort a crystal far more here than it really does.", "r²SCAN puts the filled 5f levels of plutonium too high and the empty ones too low, so the real gap may be much wider than r²SCAN's, as it was by 1.5 to 2 eV in our tests of three dioxides.", "r²SCAN+U can choose the wrong magnetic order, or give one to a crystal that really has none."], "caution": "The crystal's structure or ground state is in some doubt; see the notes after the results.", "structure": {"cell": {"a": 3.864, "b": 5.44, "c": 11.563}, "sites": [["U", "4i", 0, 0, 0.3339], ["Pu", "2a", 0, 0, 0], ["O", "4h", 0, 0.2507, 0.5], ["O", "8l", 0, 0.2511, 0.1671]], "relaxed_in": "r²SCAN+U (U = 1 eV on uranium)", "starting_structure": "a calculated one from the Alexandria database"}, "values": {"band_gap_eV": 0.9, "gap_type": "indirect", "valence_top_at": "near k = (0.38, 0.14, 0.93)", "conduction_bottom_at": "zone-boundary point k = (0.5, 0.5, 0)", "least_direct_gap_eV": 1.01, "least_direct_gap_at": "zone-boundary point k = (0.5, 0.5, 0)", "band_gap_with_spin_orbit_eV": null, "sizes_of_the_largest_moments_within_atomic_spheres_μB": {"Pu": 3.76, "U": 1.69}}, "ground_state": {"method": "r²SCAN+U", "program": "dft", "energy_above_hull_meV_per_atom": 5, "band_gap_eV": 0.14, "band_gap_with_spin_orbit_eV": 0.19, "magnetic_order": "ferromagnetic"}, "notes_on_the_results": {"notes": ["Both edges belong to the majority spin.", "HSE06 with spin–orbit coupling isn't set up here for magnets. The change that the coupling makes in r²SCAN+U would leave a gap of 0.94 eV, but what it does to this partly filled shell there needn't hold in HSE06.", "The remaining notes are on the crystal's structure and ground state.", "An order of the f orbitals strains the crystal by up to 1.7% and shifts atoms by up to 0.04 Å, which is averaged out in the structure that is given."]}, "run_times": {"this_property": ["HSE06 single point with band energies, 3 runs (9 atoms, 72 k-points, bands at 7 k-points, spin-polarised): 12 to 15 min each on 16 vCPUs (AMD EPYC), summing to 39 min.", "PBEsol+U single point, 2 runs (9 atoms, 36 k-points, spin-polarised): 10 to 96 s each on 4 vCPUs (AMD EPYC).", "PBEsol+U search for the lowest filling of the orbitals (9 atoms, 36 k-points, spin-polarised, light settings): 2.3 min on 4 vCPUs (AMD EPYC).", "Together these used 11 vCPU-hours."]}}